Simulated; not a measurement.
{"formula": "Mg2Ti3O8", "space_group": "P6_3mc", "property": "point defect", "of": {"defect": "Li on Mg's site", "site": ["Mg", "2b", "1/3", "2/3", 0]}, "method": {"name": "DD-RSH-CAM supercell at one k-point, with the atoms held where r²SCAN left them after a search in PBEsol, and corrected for its size", "program": "VASP 6.6.1, with our DFT code for the band gap and the permittivities, and pydefect 0.10.1 for the correction", "known_error": "Four deep acceptors' levels were 0.4 to 1.2 eV deeper than measured."}, "notes": ["VASP then ran DD-RSH-CAM on four of the defect's structures and on the perfect cell, with the atoms held. Those are the states that were stable in r²SCAN or might become so, and the hybrid hasn't tested any other charge. The valence-band top is the perfect cell's highest level, moved by r²SCAN's step from its k-point to the true top, and the gap of 5.8 eV is DD-RSH-CAM's by our DFT code. DD-RSH-CAM's share of exact exchange falls from 100% at short range to 22% at long range, which is the inverse of the crystal's electronic permittivity, and is half way between at 0.3 Å. Where a band edge is made of d levels whose shell isn't full, DD-RSH-CAM's gap can be far too wide: by 1 to 3 eV in the monoxides from MnO to NiO (Liu et al., 2020, J. Phys.: Condens. Matter 32, 015502). In our tests it is 0.7 eV too wide in TiO₂, whose shell is empty, and in LiCoO₂, whose cobalt has no moment, it is 6.5 eV where HSE06 gives 4.2.", "This Li has no valence electron left to give once the defect's charge is −1, so at +1 the further holes are on the host's atoms. Only the nearest neighbours are listed, so longer bonds may be left out.", "The remaining notes are on the crystal's structure and ground state.", "In a wide-gap oxide of Ti, V, Nb, Ta, Mo or W, the gap in r²SCAN is typically 0 to 15% below the measured edge of absorption, by our tests."], "caution": "Some of these results are doubtful; see the notes after them.", "values": {"host_band_gap_eV": 5.76, "stable_charges": null, "transition_levels": [{"charges": "+1/-1", "above_valence_band_eV": null, "below_conduction_band_eV": null}]}, "structure": {"cell": {"a": 5.915, "c": 9.341}, "sites": [["Mg", "2b", "1/3", "2/3", 0], ["Mg", "2b", "1/3", "2/3", 0.3931], ["Ti", "6c", 0.1628, 0.8372, 0.6726], ["O", "2a", 0, 0, 0.0649], ["O", "2b", "1/3", "2/3", 0.7856], ["O", "6c", 0.1634, 0.8366, 0.2713], ["O", "6c", 0.4811, 0.5189, 0.5503]], "relaxed_in": "r²SCAN", "starting_structure": "a calculated one from the Materials Project"}, "ground_state": {"method": "r²SCAN", "program": "our DFT code", "energy_above_hull_meV_per_atom": 48, "magnetic_order": "none"}, "notes_on_the_results": {"notes": ["Charges from +1 to −1 were calculated, in a supercell of 78 atoms whose images lie 10.2 Å apart. There, at one mean-value k-point, away from Γ, VASP relaxed ten defect structures with PBEsol, and then, with r²SCAN, the best at each charge that the defect held. A relaxation stops, often at its first step in the second functional, once it is predicted to gain under 4 meV more in the first or 8 meV in the second, and that gain is counted. One that runs out of steps may have up to 50 meV left. The size correction (after Kumagai and Oba) uses a static permittivity of 8 to 83 by axis. Of two sites it is on the one that is lowest at a charge of −1, by 0.49 eV in PBEsol. Its other charges were started only there, and on another site its levels may differ.", "The study in r²SCAN has these doubts. At a charge of +1, but for the move of the valence-band top to HSE06's, holes are bound hardly more deeply than in the perfect crystal, if at all, and may lie on the host. So that charge isn't counted. The charge 0 misses being stable by 0.12 eV. But its hole is taken to move with the valence-band top from r²SCAN to HSE06, which adds 0.69 eV, while those at +1 aren't, in much the same structure. So it may be stable, and its energy and levels aren't settled. Whether a charge more positive than 0 is stable isn't known, since that turns on an energy that this method can't give. The hybrid ran only on its structures, so a level beside a charge of +1 isn't settled here either.", "As the Fermi level rises through the gap, the defect's charge seems to go from +1 to −1. (+1/−1) isn't settled, and came out 2.12 eV above the valence-band top and 3.64 eV below the conduction-band bottom. It takes more than one electron at once (negative U), and there the charge 0 lies 0.26 eV higher.", "Counting from the valence-band top, the study from r²SCAN's energies, in HSE06's gap of 4.4 eV, has (+1/−1) at 1.17 eV. That puts (+1/−1) 3.23 eV below HSE06's conduction-band bottom. Not all of that study's levels are settled.", "At a charge of −1, it has 4 O at 1.96 to 2.02 Å, where Mg had 4 O at 1.96 to 2.00 Å. At a charge of +1, it has 4 O at 1.92 to 1.96 Å, where Mg had 4 O at 1.96 to 2.00 Å, and one O atom has moved 0.8 Å off its site, and two O have formed a bond of 1.52 Å.", "At a charge of +1, DD-RSH-CAM leaves a force of 1.1 eV/Å, net of any in the perfect cell, on an atom, so that state might gain up to some tenths of an eV by relaxing.", "The remaining notes are on the crystal's structure and ground state.", "Learned potentials relaxed some other structures of this formula and put them higher, and DFT didn't calculate them, so one may still be lower."]}, "run_times": {"this_property": ["Our DFT code, r²SCAN DFPT permittivity and Born charges with their ground state (26 atoms, 48 k-points, further k-points of its own for the field's response): 22 s on 16 vCPUs (AMD EPYC).", "Our DFT code, RPA@r²SCAN dielectric matrix at one q-point with its ground state (26 atoms, 4 k-points, 1,181 empty bands, 150 eV screening cutoff): 29 s on 16 vCPUs (AMD EPYC).", "Our DFT code, DD-RSH-CAM single point (26 atoms, 32 k-points): 68 s on 16 vCPUs (Intel Xeon 6975P-C).", "Our DFT code, DD-RSH-CAM's screened stand-in single point with band energies (26 atoms, 32 k-points, bands at 1 k-point): 94 s on 16 vCPUs (Intel Xeon).", "Our DFT code, r²SCAN single point (26 atoms, 48 k-points): 7 s on 4 vCPUs (Intel Xeon 6975P-C).", "Our DFT code, HSE06 single point with band energies (26 atoms, 32 k-points, bands at 1 k-point): 62 s on 16 vCPUs (AMD EPYC).", "Our DFT code, r²SCAN single point with band energies (26 atoms, 75 k-points, bands at 4 k-points): 15 s on 4 vCPUs (Intel Xeon 6975P-C).", "Our DFT code, r²SCAN DFPT Γ-point phonons, permittivity and Born charges with their ground state (26 atoms, 48 k-points, further k-points of its own for the field's response): 72 s on 16 vCPUs (AMD EPYC).", "pydefect, finite-size charge corrections, 18 runs: 2 to 4 s each on 4 vCPUs (Intel Xeon), summing to 40 s.", "Its runs, timed or not, include those on the perfect crystal, and the semilocal search for the defect's structures."]}}